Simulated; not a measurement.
{"title": "Hydrogen abstraction by a radical, on α-cristobalite SiO₂(101) with 4.9 single silanols per nm²: first InMe₃ binds at O–H and loses Me as CH₄; and in this step the radical NH₂ takes a hydrogen from the grafted group's Me", "sort": "hydrogen abstraction by a radical", "process": "Steps of this sort occur in a plasma's half-cycle of atomic layer deposition. These molecules and this surface are one of many combinations that were calculated for comparison, and need not be a working process.", "equation": "O–InMe₂* + NH₂ → O–InMe(CH₂)* + NH₃", "notation": "A star marks what is bound to the surface. The atoms before a grafted atom count the surface's hydrogens that its ligands have taken, and it may be bonded to more. Me is methyl.", "surface": "α-cristobalite SiO₂(101) with 4.9 single silanols per nm², carrying the product of O–H* + InMe₃ → O–InMe₂* + CH₄. Its In atom is bonded to one O and one OH of the face's own", "molecules": ["InMe₃, trimethylindium (TMIn)", "NH₂, amino radical"], "series": [{"series": "on α-cristobalite SiO₂(101) with 4.9 single silanols per nm²: first MMe₃ binds at O–H and loses Me as CH₄; and in this step the radical NH₂ takes a hydrogen from the grafted group's Me", "what_changes": "the central atom M", "here": "In"}, {"series": "on α-cristobalite SiO₂(101) with 4.9 single silanols per nm²: first InMe₃ binds at O–H and loses Me as CH₄; and in this step the radical R takes a hydrogen from the grafted group's Me", "what_changes": "the radical R", "here": "NH₂"}], "method": {"slab": "The slab was cut from the bulk crystal, with two sheets of tetrahedra. Its lowest layers are held at the bulk's places, and their cut bonds are capped with H. Its top was annealed with the learned potential PET-MAD-S 1.6, and r²SCAN+rVV10 then chose among several forms. The cell has r²SCAN+rVV10's own lattice constants. For this record DFT relaxed all but the 40 held atoms of the slab's 120 (InSi₃₂C₂H₂₁O₆₄), in a periodic cell of 12.86 by 12.86 Å at 99° (1.63 nm²) that is 27.5 Å high. Any DFT that went into making the slab beforehand, as for its lattice constants, was done in our DFT code, another plane-wave PAW code.", "dft": "Plane-wave PAW DFT in VASP 6.6.1, with a cutoff of 500 eV, the Γ point alone, Gaussian smearing of 0.01 eV and a dipole correction. Each gas is one molecule in a box, at the same cutoff. The PAW datasets are VASP's C_GW_new, H_GW, In_d, N_GW_new, O_GW_new and Si, whose projectors are applied in real space on slabs. Structures were converged on r²SCAN+rVV10's own forces, to 0.03 eV/Å unless a doubt says otherwise, by our optimiser, in which a learned potential only chooses the next point. Each energy is then a single point from a fresh start, with its total moment held at a whole number. Where a closed shell on a slab had orbitals that polarise easily, or a narrow gap, a start with opposed moments was tried too, and a triplet if that won, if the gap was narrow or, in r²SCAN+rVV10, if one atom had filled and empty levels close together. A molecule with a small gap was tried at other total moments. Other methods began from r²SCAN+rVV10's moments, and on a slab kept an open shell's total. The lowest state is given, and that search can miss a lower one. The values in HSE06-D3(BJ), rev-vdW-DF2 and RPBE are such single points on r²SCAN+rVV10's structures, and not those methods' own minima or saddles. RPBE has no dispersion term, so can put a state that dispersion binds, as it does a large adsorbed molecule, far too high. Short launches in RPBE start each run, seed its spins, and print the charges of r²SCAN+rVV10's orbitals, which they then hold still. Their energies and forces, of which VASP can warn, aren't used.", "search": "The radical was set down by rule at the 2 most open sites, and the path was sought in DFT from there, with no wider search. Each saddle has a negative curvature in DFT, and was followed down on both sides. Another path, or another reaction altogether, may exist.", "zero_point_terms": "They are harmonic, from the vibrations of 8 atoms at and around the reacting bonds, with all the others held. Each is for r²SCAN+rVV10's own states, and needn't suit a method whose value is between others. DFT's are from central differences of 0.03 Å, which soften the turning of an X–H, so that a free H₂'s or HF's reads up to about 200i cm⁻¹. "}, "known_errors": ["This sort of step hasn't been checked against measurements. Where 17 of our saddles' energies from the gas were set against experiments, mostly for small molecules on silicon and metals, r²SCAN+rVV10 was off by 0.38 eV on average (70% of their mean size), and too low in 16. On the same structures the error was 0.30 eV (55%) in rev-vdW-DF2, 0.28 eV (51%) in RPBE. These checks, and any counts of repeated searches, are from calculations in our DFT code, another code. On our DFT code's structures for 81 cases, VASP's barriers and energies differed from that code's by a mean 0.016 eV in r²SCAN+rVV10 (1.4% of their mean size), by 0.009 eV or less in HSE06-D3(BJ) and RPBE (under 1%), and by 0.031 eV in rev-vdW-DF2 (3%). In the 38 quickest of 64 cases that were repeated whole, r²SCAN+rVV10's values differed by a median 0.013 eV (1%). But three of those searches ended with another path or site, and had values up to fourfold, or 1.5 eV, apart.", "In our DFT code, a finer k-mesh moved barriers and reaction energies by under 0.01 eV on average (under 1%), and by 0.17 eV at most.", "Energies are electronic ones, extrapolated to no smearing, with no zero-point, thermal or entropy terms and no spin–orbit coupling. They hold for this slab and coverage, and the slab's size wasn't varied for this case."], "doubts": ["Some of these results are doubtful; see the notes after them."], "reacting_bonds": {"site_and_mechanism": "from a CH₃ bonded to one In", "bonds_to_form": ["N121–H115"], "bonds_to_break": ["C113–H115"]}, "outcome": "One saddle was found on the path.", "values": [{"quantity": "barrier", "definition": "The energy of the saddle less that of the path's start.", "eV": {"r²SCAN+rVV10": 0.41, "HSE06-D3(BJ)": 0.43, "rev-vdW-DF2": 0.23, "RPBE": 0.15}, "agreement": "The slab's 3 methods with dispersion span 0.20 eV, or 49% of r²SCAN+rVV10's value.", "zero_point_term_to_add_eV": {"r²SCAN+rVV10": -0.08}}, {"quantity": "saddle's energy from the gas", "definition": "The energy of the saddle less that of the reactants apart. It's negative where the saddle lies below the gas's level.", "eV": {"r²SCAN+rVV10": 0.16, "HSE06-D3(BJ)": 0.21, "rev-vdW-DF2": 0.02, "RPBE": 0.29}, "agreement": "The slab's 3 methods with dispersion agree on the sign, and span 0.19 eV, or 119% of r²SCAN+rVV10's value. RPBE, without dispersion, has the same sign as r²SCAN+rVV10.", "zero_point_term_to_add_eV": {"r²SCAN+rVV10": -0.02}}, {"quantity": "reverse barrier", "definition": "The energy of the saddle less that of the path's end.", "eV": {"r²SCAN+rVV10": 0.62, "HSE06-D3(BJ)": 0.68, "rev-vdW-DF2": 0.48, "RPBE": 0.48}, "agreement": "The slab's 3 methods with dispersion span 0.20 eV, or 32% of r²SCAN+rVV10's value.", "zero_point_term_to_add_eV": {"r²SCAN+rVV10": -0.1}}, {"quantity": "largest rise", "definition": "Each method's own largest rise from one state to a later one, between the reactants and the products, among the states that it calculated. In r²SCAN+rVV10 it's from the path's start to the saddle.", "eV": {"r²SCAN+rVV10": 0.41, "HSE06-D3(BJ)": 0.43, "rev-vdW-DF2": 0.23, "RPBE": 0.29}, "agreement": "The slab's 3 methods with dispersion span 0.20 eV, or 49% of r²SCAN+rVV10's value.", "zero_point_term_to_add_eV": {"r²SCAN+rVV10": -0.08}}, {"quantity": "adsorption energy", "definition": "The energy of the path's start less that of the reactants apart. It's negative where the gas binds, before it reacts. That state is only where the aimed path led, and no other place was searched.", "eV": {"r²SCAN+rVV10": -0.25, "HSE06-D3(BJ)": -0.22, "rev-vdW-DF2": -0.21, "RPBE": 0.14}, "agreement": "The slab's 3 methods with dispersion agree on the sign, and span 0.04 eV, or 16% of r²SCAN+rVV10's value. RPBE, without dispersion, has the opposite sign to r²SCAN+rVV10.", "zero_point_term_to_add_eV": {"r²SCAN+rVV10": 0.06}}, {"quantity": "reaction energy", "definition": "The energy of the products apart less that of the reactants apart. It's negative where the step releases energy. The surface after was relaxed from this path's end, and may not be in its lowest form.", "eV": {"r²SCAN+rVV10": -0.24, "HSE06-D3(BJ)": -0.24, "rev-vdW-DF2": -0.25, "RPBE": -0.26}, "agreement": "The slab's 3 methods with dispersion agree on the sign, and span 0.01 eV, or 4% of r²SCAN+rVV10's value. RPBE, without dispersion, has the same sign as r²SCAN+rVV10.", "zero_point_term_to_add_eV": {"r²SCAN+rVV10": 0.04}}, {"quantity": "reaction energy before anything leaves", "definition": "The energy of the path's end less that of the reactants apart.", "eV": {"r²SCAN+rVV10": -0.47, "HSE06-D3(BJ)": -0.47, "rev-vdW-DF2": -0.45, "RPBE": -0.18}, "agreement": "The slab's 3 methods with dispersion agree on the sign, and span 0.02 eV, or 4% of r²SCAN+rVV10's value. RPBE, without dispersion, has the same sign as r²SCAN+rVV10.", "zero_point_term_to_add_eV": {"r²SCAN+rVV10": 0.08}}, {"quantity": "desorption energy of what leaves", "definition": "The energy of the products apart less that of the path's end. It includes the surface's relaxation afterwards, and no barrier to it was searched for.", "eV": {"r²SCAN+rVV10": 0.23, "HSE06-D3(BJ)": 0.23, "rev-vdW-DF2": 0.2, "RPBE": -0.07}, "agreement": "The slab's 3 methods with dispersion agree on the sign, and span 0.03 eV, or 13% of r²SCAN+rVV10's value. RPBE, without dispersion, has the opposite sign to r²SCAN+rVV10.", "zero_point_term_to_add_eV": {"r²SCAN+rVV10": -0.03}}], "rate_constants": {"about": "log₁₀ of rates in s⁻¹ over one saddle at one site, by harmonic transition-state theory. Each takes its method's energies, and r²SCAN+rVV10's quantum vibrations of the atoms that the zero-point terms cover, with those under 50 cm⁻¹ raised to that. The spread is that of the methods with dispersion. It isn't the whole error, since tunnelling, other paths, anharmonic motion and the other atoms' entropy are left out. None is given where a barrier is too low for the theory, or from a molecule that the method binds by under 3kT. They haven't been checked against measurements, and aren't rates of growth or etching.", "tables": [{"of": "From the gas over the saddle. It's for a free site and an ideal gas at 1 Torr, and holds while adsorbed molecules mostly desorb again. None is given where they would mostly fill the site.", "rates": [{"celsius": 100, "log10_per_second": {"r²SCAN+rVV10": 1.3, "HSE06-D3(BJ)": 0.6, "rev-vdW-DF2": 3.1, "RPBE": -0.5}, "spread_in_decades": 2.5}, {"celsius": 200, "log10_per_second": {"r²SCAN+rVV10": 1.7, "HSE06-D3(BJ)": 1.1, "rev-vdW-DF2": 3.1, "RPBE": 0.3}, "spread_in_decades": 2.0}, {"celsius": 300, "log10_per_second": {"r²SCAN+rVV10": 2.0, "HSE06-D3(BJ)": 1.5, "rev-vdW-DF2": 3.2, "RPBE": 0.8}, "spread_in_decades": 1.7}, {"celsius": 400, "log10_per_second": {"r²SCAN+rVV10": 2.2, "HSE06-D3(BJ)": 1.8, "rev-vdW-DF2": 3.2, "RPBE": 1.2}, "spread_in_decades": 1.4}]}, {"of": "From the path's start over the saddle. The molecule can desorb instead, so this doesn't rank gases by how readily they react.", "rates": [{"celsius": 100, "log10_per_second": {"r²SCAN+rVV10": 7.7, "HSE06-D3(BJ)": 7.5, "rev-vdW-DF2": 10.1, "RPBE": null}, "spread_in_decades": 2.6}, {"celsius": 200, "log10_per_second": {"r²SCAN+rVV10": 8.6, "HSE06-D3(BJ)": 8.4, "rev-vdW-DF2": 10.5, "RPBE": null}, "spread_in_decades": 2.1}, {"celsius": 300, "log10_per_second": {"r²SCAN+rVV10": 9.2, "HSE06-D3(BJ)": 9.0, "rev-vdW-DF2": 10.7, "RPBE": null}, "spread_in_decades": 1.7}, {"celsius": 400, "log10_per_second": {"r²SCAN+rVV10": 9.6, "HSE06-D3(BJ)": null, "rev-vdW-DF2": null, "RPBE": null}}]}, {"of": "Backwards from the path's end over the saddle. The molecule can desorb instead, so this doesn't rank gases by how readily they react.", "rates": [{"celsius": 100, "log10_per_second": {"r²SCAN+rVV10": 4.2, "HSE06-D3(BJ)": 3.5, "rev-vdW-DF2": 6.2, "RPBE": null}, "spread_in_decades": 2.7}, {"celsius": 200, "log10_per_second": {"r²SCAN+rVV10": 5.6, "HSE06-D3(BJ)": 5.0, "rev-vdW-DF2": 7.2, "RPBE": null}, "spread_in_decades": 2.2}, {"celsius": 300, "log10_per_second": {"r²SCAN+rVV10": 6.5, "HSE06-D3(BJ)": 6.0, "rev-vdW-DF2": 7.8, "RPBE": null}, "spread_in_decades": 1.8}, {"celsius": 400, "log10_per_second": {"r²SCAN+rVV10": 7.1, "HSE06-D3(BJ)": 6.7, "rev-vdW-DF2": null, "RPBE": null}}]}]}, "notes": ["A separate search over sites and conformers found no product of this equation alone that lies more than 0.05 eV below this path's.", "HSE06-D3(BJ)'s exact exchange is on VASP's coarser grid (PRECFOCK = Fast). "], "states": {"about": "All of these are r²SCAN+rVV10's, unless a key names another method. An atom's number is its place in the cell, and a bonded neighbour is any atom within about 1.3 times the sum of the covalent radii, which at a saddle can be a mere contact. Energies count from the surface before the step, with any arriving gas far away. An imaginary wavenumber is from DFT's curvature along a direction that the optimiser's model gave, so its size is roughly a lower limit. Stiff vibrations are the harmonic ones above 1300 cm⁻¹, of the atoms around the reacting bonds alone. An atom's moment is that within its Voronoi cell. A slab's gap and edges are those of the whole thin slab at its k-points, surface states and underside included, so they aren't the material's own. Where a molecule has no bound empty level, its LUMO is a state of its box. The dipole is the whole cell's, and is positive where its positive end is on top. Bader's charges are from VASP's smooth valence density, in basins that critic2 found, and in tests lay up to 0.23 e from those of our DFT code (about 6% of Si's, and 10% of H's). ", "in_order": [{"state": "the surface before the step", "is": "a minimum", "lengths_Å": {"C113–H115": 1.09}, "stiff_vibrations_per_cm": [1440, 1442, 3036, 3129, 3137], "bonded_neighbours_Å": {"C113": "H116 1.09, H115 1.09, H114 1.09, In112 2.14", "H115": "C113 1.09"}, "bader_charges_e": {"C113": -0.32, "H115": -0.02}, "gap_eV": {"r²SCAN+rVV10": 5.18, "HSE06-D3(BJ)": 5.88}, "band_edges_from_the_vacuum_eV": {"r²SCAN+rVV10": {"highest_filled": -6.59, "lowest_empty": -1.41}, "HSE06-D3(BJ)": {"highest_filled": -7.14, "lowest_empty": -1.26}}, "dipole_e_Å": 0.17}, {"state": "the arriving gas", "is": "a molecule of NH₂", "stiff_vibrations_per_cm": [1527, 3339, 3430], "bonded_neighbours_Å": {"N121": "H122 1.03, H123 1.03"}, "bader_charges_e": {"N121": -0.76}, "moments_muB": {"molecule": 1.0, "N121": 0.86}, "homo_lumo_gap_eV": {"r²SCAN+rVV10": 3.94, "HSE06-D3(BJ)": 5.16}}, {"state": "the path's start", "is": "a minimum", "energy_eV": -0.25, "lengths_Å": {"N121–H115": 2.65, "C113–H115": 1.09}, "stiff_vibrations_per_cm": [1437, 1449, 1521, 3036, 3127, 3147, 3340, 3432], "bonded_neighbours_Å": {"C113": "H114 1.09, H115 1.09, H116 1.09, In112 2.14", "H115": "C113 1.09", "N121": "H122 1.03, H123 1.03"}, "bader_charges_e": {"C113": -0.36, "H115": 0.04, "N121": -0.81, "sum over the atoms from the gas": 0.01}, "moments_muB": {"cell": 1.0, "N121": 0.83}, "gap_eV": {"r²SCAN+rVV10": 2.84, "HSE06-D3(BJ)": 3.86}, "dipole_e_Å": 0.18}, {"state": "the saddle", "is": "a saddle", "energy_eV": 0.16, "lengths_Å": {"N121–H115": 1.31, "C113–H115": 1.29}, "angles_deg": {"C113–H115–N121": 164}, "imaginary_wavenumber_per_cm": 1382, "stiff_vibrations_per_cm": [1353, 1409, 1544, 3073, 3160, 3370, 3459], "bonded_neighbours_Å": {"C113": "H114 1.09, H116 1.09, H115 1.29, In112 2.13", "H115": "C113 1.29, N121 1.31", "N121": "H123 1.02, H122 1.03, H115 1.31"}, "bader_charges_e": {"C113": -0.53, "H115": 0.26, "N121": -1.0}, "moments_muB": {"cell": 1.0, "N121": 0.47, "C113": 0.3}, "gap_eV": {"r²SCAN+rVV10": 2.21, "HSE06-D3(BJ)": 3.13}, "dipole_e_Å": 0.06}, {"state": "the path's end", "is": "a minimum", "energy_eV": -0.47, "lengths_Å": {"N121–H115": 1.02, "C113–H115": 2.89}, "stiff_vibrations_per_cm": [1351, 1660, 1665, 3106, 3214, 3433, 3549, 3552], "bonded_neighbours_Å": {"C113": "H116 1.09, H114 1.09, In112 2.10", "H115": "N121 1.02", "N121": "H122 1.02, H123 1.02, H115 1.02"}, "bader_charges_e": {"C113": -0.49, "H115": 0.42, "N121": -1.26}, "moments_muB": {"cell": 1.0, "C113": 0.79}, "gap_eV": {"r²SCAN+rVV10": 3.1, "HSE06-D3(BJ)": 3.83}, "dipole_e_Å": -0.11}, {"state": "the surface after the step", "is": "a minimum", "stiff_vibrations_per_cm": [1351, 3103, 3213], "bonded_neighbours_Å": {"C113": "H114 1.09, H116 1.09, In112 2.11"}, "bader_charges_e": {"C113": -0.46}, "moments_muB": {"cell": 1.0, "C113": 0.79}, "gap_eV": {"r²SCAN+rVV10": 3.17, "HSE06-D3(BJ)": 3.85}, "band_edges_from_the_vacuum_eV": {"r²SCAN+rVV10": {"highest_filled": -5.92, "lowest_empty": -2.76}, "HSE06-D3(BJ)": {"highest_filled": -6.41, "lowest_empty": -2.55}}, "dipole_e_Å": 0.13}, {"state": "the leaving gas", "is": "a molecule of NH₃", "lengths_Å": {"N121–H115": 1.01}, "stiff_vibrations_per_cm": [1663, 1666, 3449, 3569, 3574], "bonded_neighbours_Å": {"H115": "N121 1.01", "N121": "H122 1.01, H123 1.01, H115 1.01"}, "bader_charges_e": {"H115": 0.4, "N121": -1.24}, "homo_lumo_gap_eV": {"r²SCAN+rVV10": 6.21, "HSE06-D3(BJ)": 6.76}}]}, "structures": {"about": "Positions in Å of the reacting groups and the atoms that hold them, with the vacuum along +z. The slab is periodic in its plane, so two bonded atoms may be printed a cell apart. The minima and saddles are r²SCAN+rVV10's.", "the path's start": "In112 2.59 11.18 15.44; C113 2.64 12.93 16.67; H114 2.14 13.77 16.19; H115 3.68 13.19 16.86; H116 2.15 12.71 17.63; N121 4.60 14.47 14.73; H122 3.81 15.11 14.60; H123 5.38 15.10 14.98", "the saddle": "In112 2.68 11.32 15.41; C113 3.05 13.24 16.25; H114 2.64 14.09 15.69; H115 4.33 13.34 16.21; H116 2.83 13.34 17.31; N121 5.57 13.77 16.19; H122 5.64 14.10 15.22; H123 5.47 14.64 16.72", "the path's end": "In112 2.61 11.22 15.41; C113 2.75 13.08 16.37; H114 1.92 13.78 16.44; H115 4.19 15.20 15.04; H116 3.67 13.43 16.84; N121 5.13 15.26 15.40; H122 5.69 14.61 14.86; H123 5.48 16.19 15.17"}, "notes_on_the_results": {"doubts": ["The radical takes a hydrogen bond from a surface OH neither at the path's start nor at its top saddle. "]}, "run_times": ["search for the lowest product with the learned potential PET-MAD and D3(BJ), 2 runs (123 to 125 atoms): 428 to 471 s each on 16 vCPUs (Intel Xeon).", "first guesses at the step's saddles with the learned potential PET-MAD and D3(BJ) (125 atoms): 348 s on 16 vCPUs (Intel Xeon).", "relaxations with a learned potential, and not DFT (120 atoms): 27 s on one shared H100.", "checks of the proposed structures with the learned potential PET-MAD and D3(BJ) (125 atoms): 53 s on 8 vCPUs (AMD EPYC).", "r²SCAN+rVV10 relaxation in VASP, with the learned potential PET-MAD choosing the steps (112 atoms): 765 s on 16 vCPUs (AMD EPYC).", "r²SCAN+rVV10 single point in VASP, after a rough start in RPBE, 14 runs (112 to 123 atoms): 260 to 763 s each on 32 vCPUs (AMD EPYC, Intel Xeon).", "r²SCAN+rVV10 relaxation of a molecule in VASP, with the learned potential PET-MAD choosing the steps, 3 runs (3 to 13 atoms): 91 to 1,842 s each on 8 vCPUs (AMD EPYC, Intel Xeon).", "r²SCAN+rVV10 single point of a molecule in VASP, after a rough start in RPBE, 3 runs (3 to 13 atoms): 83 to 290 s each on 8 vCPUs (AMD EPYC, Intel Xeon).", "r²SCAN+rVV10 relaxation in VASP, with the learned potential PET-MAD choosing the steps, 10 runs (119 to 120 atoms): 408 to 2,026 s each on 32 vCPUs (AMD EPYC, Intel Xeon).", "r²SCAN+rVV10 search for saddles and their ends in VASP, with the learned potential PET-MAD choosing the steps (123 atoms): 37,115 s on 32 vCPUs (AMD EPYC).", "rev-vdW-DF2 single point of a molecule in VASP, after a rough start in RPBE, 2 runs (3 to 4 atoms): 40 to 164 s each on 8 vCPUs (AMD EPYC).", "RPBE single point of a molecule in VASP, after a rough start in RPBE, 2 runs (3 to 4 atoms): 22 to 84 s each on 8 vCPUs (AMD EPYC).", "HSE06-D3(BJ) single point of a molecule in VASP, after a rough start in RPBE, 2 runs (3 to 4 atoms): 33 to 76 s each on 8 vCPUs (AMD EPYC).", "rev-vdW-DF2 single point in VASP, after a rough start in RPBE, 5 runs (119 to 123 atoms): 223 to 437 s each on 16 vCPUs (AMD EPYC, Intel Xeon).", "RPBE single point in VASP, after a rough start in RPBE, 5 runs (119 to 123 atoms): 224 to 415 s each on 16 vCPUs (AMD EPYC, Intel Xeon).", "HSE06-D3(BJ) single point in VASP, after a rough start in RPBE, 5 runs (119 to 123 atoms): 389 to 1,171 s each on 32 vCPUs (AMD EPYC, Intel Xeon).", "r²SCAN+rVV10 force constants by finite differences in VASP, 5 runs (119 to 123 atoms): 2,795 to 8,498 s each on 32 vCPUs (AMD EPYC, Intel Xeon).", "r²SCAN+rVV10 force constants by finite differences in VASP, 2 runs (3 to 4 atoms): 620 to 2,277 s each on 8 vCPUs (AMD EPYC)."]}